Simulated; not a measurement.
{"formula": "RbLiOs2O8", "space_group": "C2/m", "property": "electric field gradients and quadrupole couplings", "method": {"name": "r²SCAN", "program": "dft", "known_error": "These runs use the DFT code's usual PAW data, as the ground state did."}, "notes": ["The gradients are for atoms at rest. Vzz is the tensor's principal value of largest size. A coupling is the size of eQVzz/h, for the isotope's tabulated quadrupole moment Q (Stone, IAEA, INDC(NDS)-0833, 2021). A site's number counts its element's sites in the structure's order.", "Spin–orbit coupling is left out, which can move the gradients at and beside Os. In our tests it moved some heavy elements' by next to nothing, and Bi's in Bi₂Se₃ by over half.", "We haven't compared a gradient at Os with measurement, so the known error doesn't cover it.", "The gradients are those of the magnetic state, whose order, uneven filling of the orbitals or slight distortion can give a site a gradient or an asymmetry that the structure's symmetry forbids. Where it makes a site's atoms differ, the largest is given. An NQR line leaves out the hyperfine field of that order, which would split it.", "The gradient at Os depends on how its open d shell is filled, which spin–orbit coupling, left out here, can change. In our tests on four salts of Fe with nearly degenerate d orbitals, the splittings were mostly 1.6 to 3 times too large.", "The remaining notes are on the crystal's structure and ground state.", "r²SCAN can choose the wrong magnetic order, or give one to a crystal that really has none."], "caution": "Some of these results are doubtful; see the notes after them.", "structure": {"cell": {"a": 8.362, "b": 5.954, "c": 8.169, "beta": 95.99}, "sites": [["Rb", "2a", 0, 0, 0], ["Li", "2c", 0, 0, 0.5], ["Os", "4i", 0.3856, 0, 0.7033], ["O", "4i", 0.2455, 0, 0.5319], ["O", "4i", 0.3264, 0, 0.9015], ["O", "8j", 0.0084, 0.2489, 0.309]], "relaxed_in": "r²SCAN", "starting_structure": "a calculated one from the Alexandria database"}, "values": {"sites": {"Rb": {"Vzz_1e21_V_per_m2": -5.87, "asymmetry": 0.22, "isotope": "87Rb", "quadrupole_coupling_size_MHz": 19.0, "highest_NQR_line_MHz": 9.55}, "Li": {"Vzz_1e21_V_per_m2": -0.075, "asymmetry": 0.09, "isotope": "7Li", "quadrupole_coupling_size_MHz": 0.073, "highest_NQR_line_MHz": 0.036}, "Os": {"Vzz_1e21_V_per_m2": -9.83, "asymmetry": 0.38, "Vzz_axis": "along a", "isotope": "189Os", "quadrupole_coupling_size_MHz": 204, "highest_NQR_line_MHz": 105}, "O1": {"Vzz_1e21_V_per_m2": -6.48, "asymmetry": 0.87, "isotope": "17O", "quadrupole_coupling_size_MHz": 4.01, "highest_NQR_line_MHz": 1.08}, "O2": {"Vzz_1e21_V_per_m2": -6.57, "asymmetry": 0.95, "isotope": "17O", "quadrupole_coupling_size_MHz": 4.07, "highest_NQR_line_MHz": 1.09}, "O3": {"Vzz_1e21_V_per_m2": 7.23, "asymmetry": 0.77, "isotope": "17O", "quadrupole_coupling_size_MHz": 4.47, "highest_NQR_line_MHz": 1.23}}}, "ground_state": {"method": "r²SCAN", "program": "dft", "energy_above_hull_meV_per_atom": 35, "magnetic_order": "antiferromagnetic"}, "notes_on_the_results": {"notes": ["By Löwdin's projections in the DFT code, Os's d orbitals hold 5.54 electrons, and dxy + dx²−y² − (dxz + dyz)/2 − dz² is −0.37, with z along the axis of Vzz. These counts move charge from anions to cations, so they compare only between sites with like neighbours, and to about 0.03 electron. A positive imbalance makes Vzz more positive, but uneven p orbitals, which aren't counted, often outweigh it.", "Where the asymmetry is near 1, Vzz's sign and axis say little.", "The remaining notes are on the crystal's structure and ground state.", "In r²SCAN, a gap as narrow as this crystal's is often half the real one, or less."]}, "run_times": {"this_property": ["r²SCAN single point with electric field gradients (24 atoms, 120 k-points, spin-polarised): 49 s on 16 vCPUs (Intel Xeon).", "r²SCAN single point (24 atoms, 120 k-points, spin-polarised): 49 s on 16 vCPUs (Intel Xeon).", "Together these used 26 vCPU-minutes."]}}